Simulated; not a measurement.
{"formula": "Sr4Bi2O", "space_group": "I4/mmm", "property": "barrier to an ion's migration", "of": {"ion": "Sr", "charge": 2, "mechanism": "interstitial", "path": "the easiest"}, "method": {"name": "r²SCAN+rVV10 in a supercell, on paths from nudged elastic bands in the learned potential PET-MAD", "program": "The DFT code, with UPET 0.3.1 and ASE 3.30 for the paths", "known_error": "For insulators' own interstitials we have compared only four barriers with measurements, and plain r²SCAN was 0.2 to 0.4 eV too low for F in three fluorites, and 0.06 for Ag in AgBr."}, "notes": ["The barrier is the least energy, above the lowest form of one isolated interstitial, at which the hops that were found join into an endless path. The energy to make the interstitial, its binding to other defects, and zero-point motion are left out.", "The supercell has 63 atoms and repeats every 13.7 Å, with the crystal's lattice held. The interstitial is made by adding Sr²⁺, against a uniform background charge, so no polaron goes with it.", "The potential's own figures, the hops' lengths and the size corrections come from structures that the learned potential PET-MAD relaxed and DFT didn't. The potential was trained on r²SCAN, and has no notion of charge.", "Each energy has its own size correction, for the strain between the defect and its periodic copies, which the potential finds in a cell of 252 atoms.", "The search follows a limited number of forms and hops, and can miss a lower path.", "Fixed settings of the search for hops, unless a run says otherwise: BFGS relaxes the defect's forms to 0.015 eV/Å or for 150 steps, whichever comes first. Each hop is first relaxed halfway along, in up to 5 of the roomiest ways past the atoms in between. Only hops that may bear on a barrier, and a few more, get a band, by one of those ways. Another way gets one only if its middle lies below that band's top, so a lower way can be missed. A band starts with 5 to 9 images between its ends, and has springs of 1 eV/Å² and the improved tangent. FIRE moves it to 0.3 eV/Å or for 25 steps, and then, with its top image climbing and looser limits for the others, to 0.04 eV/Å or for 80 steps. A band that passes a resting place is split there. A top image that hasn't settled is then moved on its own, by BFGS. A hop is given up if its ends relax to other places, if over 0.12 eV/Å is left on its top image, or if an atom jumps over 2.2 Å between images. In a larger cell BFGS relaxes each form and saddle to 0.01 eV/Å or for 110 steps, with a saddle kept from moving along its unstable mode, or along its band if none is found. It counts as lost there if its fastest atom's distance to one of its 4 nearest neighbours changes by over 0.3 Å. Any band still running 120 minutes into the search is stopped, and so is any relaxation at 180 minutes.", "Fixed settings of the denser bands in PET-MAD: up to 12 hops that still have no saddle, and may decide the easiest path or the barrier that was asked for, get such bands from two starts, and keep the lower. Those have 7 to 35 images between their ends, whatever number the run has set, and springs of 5 eV/Å². FIRE moves them whole for up to 250 steps, and only then do their top images climb, by BFGS. They are given up 220 minutes into the search, and in this potential the search's other two limits on time are 180 minutes longer than usual.", "Fixed settings of DFT's correction of a hop: it takes up to 10 quasi-Newton steps, which start from the potential's force constants and move no atom over 0.2 Å. They end once the next is predicted to change the energy by under 0.02 eV, or 0.06 after the last that is allowed, and that change is added. A saddle whose first forces reach 0.15 eV/Å (rms) is also tested by a step off it, if any step is left.", "The values leave out spin–orbit coupling.", "The remaining notes are on the crystal's structure and ground state.", "Without spin–orbit coupling, the gap in r²SCAN+rVV10 of a compound of Pb, Bi or Po can be far wider than the real one, as it is in PbTe and Bi₂Te₃.", "With spin–orbit coupling a gap in r²SCAN+rVV10 is usually too narrow, so it needn't be nearer the real one than the gap without."], "values": {"barrier_eV": 0.71, "path_crosses_the_crystal": "in the ab plane", "hops_calculated_in_DFT": [{"between": "two like interstitial sites", "atoms_move_by_Å": [2.91, 2.9], "saddle_above_the_lowest_form_eV": 0.71}], "neighbours_of_the_ion_that_moves_farthest": {"at_the_limiting_saddle": "3 Bi at 3.15 Å, 1 more Bi at 3.69 Å and 4 O at 4.63 to 5.26 Å", "nearest_other_atom_there": "Sr at 3.54 Å", "nearest_Bi_there_had_they_not_moved": "2.97 to 3.05 Å"}, "size_correction_in_the_barrier_eV": 0.01, "by_the_learned_potential_alone": {"barrier_eV": 0.81, "energies_along_the_limiting_hop_without_size_correction_eV": [0.0, 0.18, 0.45, 0.72, 0.79, 0.71, 0.45, 0.18, 0.0], "limiting_hop_bows_by_Å": 0.1}}, "structure": {"cell": {"a": 5, "c": 17.445}, "sites": [["Sr", "4c", 0, 0.5, 0], ["Sr", "4e", 0, 0, 0.1668], ["Bi", "4e", 0, 0, 0.361], ["O", "2a", 0, 0, 0]], "relaxed_in": "r²SCAN+rVV10", "starting_structure": "a calculated one from the Open Quantum Materials Database"}, "ground_state": {"method": "r²SCAN+rVV10", "program": "dft", "energy_above_hull_meV_per_atom": 0, "magnetic_order": "none"}, "notes_on_the_results": {"notes": ["As the potential relaxes it, without DFT, the interstitial is at (0.00, 0.50, 0.25), with 4 Bi at 3.18 Å and 4 Sr at 3.34 Å.", "For the interstitial, DFT's energy is that of a structure which the potential relaxed and DFT didn't, since DFT's forces on it were already small.", "On the potential's interstitial and saddle, r²SCAN+rVV10 found forces of 0.04 eV/Å (rms). Relaxing the saddle in r²SCAN+rVV10 moved atoms by up to 0.15 Å. That took 1 step for the saddle.", "Of 4 candidate hops, the potential has a finished band for 1. The search dropped 1 of the 4 beforehand, for lying over about 5 eV halfway or for sliding to another resting place. Those with no finished band include one in which 2 atoms move, by 2.90 and 2.88 Å, whose roughly relaxed middle lies at 1.54 eV.", "No barrier is given for all three directions, since the search in the learned potential found no path in all three directions among the hops of up to 6.3 Å that it screened. It dropped 1 of those, for lying over about 5 eV halfway or for sliding to another resting place. Longer hops, and paths by way of any but the lowest few resting places, weren't tried.", "In the supercell the potential has 0.79 eV for the saddle that limits its own easiest path, and on the same structures, with no atom moved, a second potential, PET-OMat, has 0.72 eV."]}, "run_times": {"this_property": ["The learned potential PET-MAD, relaxations and nudged elastic bands for an interstitial's hops, then single points of the smaller cell in PET-OMat (64 atoms, at least 1 path, minima and saddles relaxed again with 253 atoms): 1.7 min on 16 vCPUs (Intel Xeon).", "The learned potential PET-MAD, finite-difference Hessian to precondition DFT's steps, 2 runs (64 atoms): 46 to 49 s each on 4 vCPUs (AMD EPYC).", "r²SCAN+rVV10 single point, 3 runs (64 atoms, 1 k-point, charged cell): 14 s each on 16 vCPUs (AMD EPYC), summing to 42 s.", "Together these used 45 vCPU-minutes."]}}